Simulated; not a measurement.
{"formula": "MgCoP2O7", "space_group": "P-1", "property": "band gap and magnetic moments under pressure", "method": {"name": "r²SCAN+U (U = 2.3 eV on Co), from cells of slightly less and more volume with the shape and atoms relaxed, at 0 K", "program": "dft", "known_error": "In our tests of r²SCAN on nine mostly stiff crystals without moments, the gap's dE/d ln V was on average 1.0 eV from the measured one and its dE/dP 7 meV per GPa, though a soft crystal's error per GPa can be many times that, and those tests say nothing of a magnet's slopes."}, "notes": ["The remaining notes are on the crystal's structure and ground state.", "In our tests on oxides, the gap in r²SCAN with a U missed measured ones by 0.5 eV on average, and was about as often too wide as too narrow.", "r²SCAN+U can choose the wrong magnetic order, or give one to a crystal that really has none."], "caution": "Some of these results are doubtful; see the notes after them.", "values": {"gap_slope_with_pressure_meV_per_GPa": 7.3, "gap_slope_with_log_volume_eV": -0.82, "least_direct_gap_slope_with_log_volume_eV": -0.78, "log_moment_slope_with_log_volume": 0.01, "hydrostatic_bulk_modulus_GPa": 112}, "structure": {"cell": {"a": 5.444, "b": 6.373, "c": 7.322, "alpha": 82.21, "beta": 86.87, "gamma": 71.97}, "sites": [["Mg", "2i", 0.1681, 0.3426, 0.3503], ["Co", "2i", 0.2476, 0.8365, 0.8041], ["P", "2i", 0.2696, 0.8043, 0.3856], ["P", "2i", 0.3064, 0.3139, 0.9077], ["O", "2i", 0.1107, 0.0448, 0.3291], ["O", "2i", 0.107, 0.6483, 0.4292], ["O", "2i", 0.1421, 0.5463, 0.8286], ["O", "2i", 0.1895, 0.1334, 0.889], ["O", "2i", 0.391, 0.3114, 0.1043], ["O", "2i", 0.4267, 0.727, 0.2051], ["O", "2i", 0.4526, 0.7835, 0.5427]], "relaxed_in": "r²SCAN+U (U = 2.3 eV on Co)", "starting_structure": "a calculated one from the Alexandria database"}, "ground_state": {"method": "r²SCAN+U", "program": "dft", "energy_above_hull_meV_per_atom": 1, "band_gap_eV": 3.76, "magnetic_order": "antiferromagnetic"}, "notes_on_the_results": {"notes": ["With 2% less and more volume (steps of 0.02 in ln V), and the shape and atoms relaxed, in the same magnetic order, the pressure changes by +2.36 and −2.13 GPa, which is a bulk modulus of 112 GPa. Each 1% of volume changes a by 0.54%, b by 0.21% and c by 0.27%, and the angles too.", "The r²SCAN+U gap changes by +14 meV when squeezed and by −18 meV when stretched, so dE/d ln V is −0.82 eV and dE/dP is 7.3 meV per GPa.", "The least direct gap changes by +15 meV when squeezed and by −16 meV when stretched, so its dE/d ln V is −0.78 eV and its dE/dP is 7.0 meV per GPa.", "The integral of the spin density's size, which is 0.27 μB per atom, changes by −0.02% when squeezed and by +0.02% when stretched, so d ln m/d ln V is 0.01.", "A slope of under 1 eV in the volume is within the method's error, so even its sign is unsure."]}, "run_times": {"this_property": ["r²SCAN+U relaxation in a fixed cell, 9 runs (44 atoms, 80 k-points, spin-polarised): from 73 s (4 steps) to 6.5 min (6 steps) on 16 vCPUs, summing to 34 min.", "r²SCAN+U single point with band energies, 3 runs (44 atoms, 80 k-points, spin-polarised): from 46 s to 88 s (both of those: bands at 54 k-points) on 16 vCPUs, summing to 3.7 min.", "Together these used 10 vCPU-hours."]}}